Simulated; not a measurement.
{"series": "dissociative adsorption, as the site changes (reaction: AlCl₃(g) → AlCl₂* + Cl*; crystal: GaN; face: (10-10); cover of the other sites: none)", "what_changes": "the site", "about": "These values are gathered from the members' own records, and the series may have further members that aren't given here. A pair of members is compared in the methods that have both. The methods disagree on it if two put it in opposite orders, each by more than any stated margin, and it's otherwise too close to tell if one is within that margin. Signs are counted likewise. A percentage is null where the mean size is within the margin. Agreement between methods doesn't show that they're right.", "quantities": [{"quantity": "the adsorption energy, in eV", "methods_and_checks": ["Plane-wave PAW DFT on slabs in the DFT code, with no zero-point terms. A learned potential proposed the structures, r²SCAN+rVV10 converged them, and any other method is a single point on those. This sort of step missed our check against measurements. Against 3 measured activation energies of hydrides' and HCl's sticking on Si(001) and Ge(001), with zero-point terms added and the lowest of our mechanisms for each, r²SCAN+rVV10 was off by 0.33 eV on average (98% of their mean size), and too low in each. On the same structures the error was 0.26 eV (77%) in HSE06-D3(BJ), 0.21 eV (62%) in rev-vdW-DF2, 0.19 eV (57%) in RPBE. An apparent activation energy of sticking is only a rough measure of the saddle's energy from the gas. RPBE has no dispersion term, so can put a state that dispersion binds, as it does a large adsorbed molecule, far too high. The methods' agreement is therefore also counted without it."], "members": [{"member": "at two bonded surface atoms (bare Ga and bare N)", "note": "Its own record lists a doubt. In its lowest product a fragment is also bonded to a further atom of the surface, and other members may have missed such a form. Its reaction energy is for the product in which AlCl₂ goes to the N atom and Cl to the Ga atom, and its other values are for a path on which AlCl₂ goes to the Ga atom and Cl to the N atom.", "r²SCAN+rVV10": -3.42, "HSE06-D3(BJ)": -3.7, "rev-vdW-DF2": -3.05, "RPBE": -2.01}, {"member": "at two top atoms that face each other across a trough (bare Ga and bare N)", "r²SCAN+rVV10": -3.42, "HSE06-D3(BJ)": -3.7, "rev-vdW-DF2": -3.05, "RPBE": -2.0, "ωB97M-V": -3.54}], "agreement": {"margin": 0.03, "all methods but RPBE": {"on_each_member's_sign": {"agree": 2, "disagree": 0}, "on_each_pair's_order": {"agree": 0, "disagree": 0, "too_close_to_tell": 1}}, "all methods": {"on_each_member's_sign": {"agree": 2, "disagree": 0}, "on_each_pair's_order": {"agree": 0, "disagree": 0, "too_close_to_tell": 1}}, "HSE06-D3(BJ) against r²SCAN+rVV10": {"on_each_member's_sign": {"agree": 2, "disagree": 0}, "on_each_pair's_order": {"agree": 0, "disagree": 0, "too_close_to_tell": 1}, "mean_difference": -0.28, "mean_absolute_difference_as_percent_of_the_mean_size": 8.2, "mean_absolute_difference_in_changes_between_members_as_percent_of_their_mean_size": null}, "rev-vdW-DF2 against r²SCAN+rVV10": {"on_each_member's_sign": {"agree": 2, "disagree": 0}, "on_each_pair's_order": {"agree": 0, "disagree": 0, "too_close_to_tell": 1}, "mean_difference": 0.37, "mean_absolute_difference_as_percent_of_the_mean_size": 10.8, "mean_absolute_difference_in_changes_between_members_as_percent_of_their_mean_size": null}, "RPBE against r²SCAN+rVV10": {"on_each_member's_sign": {"agree": 2, "disagree": 0}, "on_each_pair's_order": {"agree": 0, "disagree": 0, "too_close_to_tell": 1}, "mean_difference": 1.42, "mean_absolute_difference_as_percent_of_the_mean_size": 41.4, "mean_absolute_difference_in_changes_between_members_as_percent_of_their_mean_size": null}}}, {"quantity": "the reaction energy, in eV", "methods_and_checks": ["Plane-wave PAW DFT on slabs in the DFT code, with no zero-point terms. A learned potential proposed the structures, r²SCAN+rVV10 converged them, and any other method is a single point on those. This sort of step missed our check against measurements. Against 3 measured activation energies of hydrides' and HCl's sticking on Si(001) and Ge(001), with zero-point terms added and the lowest of our mechanisms for each, r²SCAN+rVV10 was off by 0.33 eV on average (98% of their mean size), and too low in each. On the same structures the error was 0.26 eV (77%) in HSE06-D3(BJ), 0.21 eV (62%) in rev-vdW-DF2, 0.19 eV (57%) in RPBE. An apparent activation energy of sticking is only a rough measure of the saddle's energy from the gas. RPBE has no dispersion term, so can put a state that dispersion binds, as it does a large adsorbed molecule, far too high. The methods' agreement is therefore also counted without it."], "members": [{"member": "at two bonded surface atoms (bare Ga and bare N)", "note": "Its own record lists a doubt. In its lowest product a fragment is also bonded to a further atom of the surface, and other members may have missed such a form. Its reaction energy is for the product in which AlCl₂ goes to the N atom and Cl to the Ga atom, and its other values are for a path on which AlCl₂ goes to the Ga atom and Cl to the N atom.", "r²SCAN+rVV10": -3.56, "HSE06-D3(BJ)": -3.86, "rev-vdW-DF2": -3.21, "RPBE": -2.11}, {"member": "at two top atoms that face each other across a trough (bare Ga and bare N)", "r²SCAN+rVV10": -3.27, "HSE06-D3(BJ)": -3.55, "rev-vdW-DF2": -2.95, "RPBE": -1.9, "ωB97M-V": -3.4}], "agreement": {"margin": 0.03, "all methods but RPBE": {"on_each_member's_sign": {"agree": 2, "disagree": 0}, "on_each_pair's_order": {"agree": 1, "disagree": 0}}, "all methods": {"on_each_member's_sign": {"agree": 2, "disagree": 0}, "on_each_pair's_order": {"agree": 1, "disagree": 0}}, "HSE06-D3(BJ) against r²SCAN+rVV10": {"on_each_member's_sign": {"agree": 2, "disagree": 0}, "on_each_pair's_order": {"agree": 1, "disagree": 0}, "mean_difference": -0.29, "mean_absolute_difference_as_percent_of_the_mean_size": 8.5, "mean_absolute_difference_in_changes_between_members_as_percent_of_their_mean_size": 6.9}, "rev-vdW-DF2 against r²SCAN+rVV10": {"on_each_member's_sign": {"agree": 2, "disagree": 0}, "on_each_pair's_order": {"agree": 1, "disagree": 0}, "mean_difference": 0.335, "mean_absolute_difference_as_percent_of_the_mean_size": 9.8, "mean_absolute_difference_in_changes_between_members_as_percent_of_their_mean_size": 10.3}, "RPBE against r²SCAN+rVV10": {"on_each_member's_sign": {"agree": 2, "disagree": 0}, "on_each_pair's_order": {"agree": 1, "disagree": 0}, "mean_difference": 1.41, "mean_absolute_difference_as_percent_of_the_mean_size": 41.3, "mean_absolute_difference_in_changes_between_members_as_percent_of_their_mean_size": 27.6}}}]}